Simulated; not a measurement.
{"formula": "RbTl2BrF2", "space_group": "P2_1/m", "property": "refractive index and optical absorption", "method": {"name": "r²SCAN+rVV10 by independent particles, moved to HSE06's gap, without excitons, local fields, phonons or spin–orbit coupling", "program": "dft", "known_error": "In our tests on 54 crystals with direct gaps over 1.2 eV, it missed the refractive index measured below the gap by 3% on average, while Abbe numbers were about a quarter too high, and absorption near the edge was often only half the measured."}, "notes": ["The onsets share the error of HSE06's gap. In our tests on ten halides of Tl or Pb, HSE06 without spin–orbit coupling missed the measured gap by 0.3 eV on average, either way.", "In our tests on five halides of Tl or Pb, HSE06's gap with the coupling was 0.4 to 1.0 eV narrower than the measured one.", "Coordinates of k are in the reciprocal axes of the conventional cell.", "The remaining notes are on the crystal's structure and ground state.", "Without spin–orbit coupling, the gap in r²SCAN+rVV10 of a halide of Tl or Pb is typically about 10% too narrow.", "With spin–orbit coupling a gap in r²SCAN+rVV10 is usually too narrow, so it needn't be nearer the real one than the gap without."], "caution": "Some of these results are doubtful; see the notes after them.", "structure": {"cell": {"a": 7.223, "b": 6.221, "c": 7.411, "beta": 105.56}, "sites": [["Rb", "2e", 0.1776, 0.25, 0.4536], ["Tl", "2e", 0.0786, 0.25, 0.9522], ["Tl", "2e", 0.5949, 0.25, 0.162], ["Br", "2e", 0.656, 0.25, 0.7163], ["F", "4f", 0.1409, 0.509, 0.7376]], "relaxed_in": "r²SCAN+rVV10", "starting_structure": "a calculated one from the Alexandria database"}, "values": {"refractive_index_at_long_wavelengths": 1.96, "electronic_permittivity": 3.83, "refractive_index_at_589_nm": 2.04, "refractive_index_at_589_nm_by_polarisation": {"at 16° from c": 1.99, "along b": 2.02, "at 32° from a": 2.1}, "birefringence_at_long_wavelengths": 0.095, "birefringence_at_589_nm": 0.116, "abbe_number": 16, "onset_of_direct_absorption_at_1_per_μm_eV": 4.13, "onset_above_band_gap_eV": 0.37, "onset_of_direct_absorption_at_10_per_μm_eV": 4.2, "direct_absorption_at_589_nm_per_μm": 0, "efficiency_of_an_ideal_solar_cell_0.5_μm_thick_by_direct_absorption_percent": 0.0}, "ground_state": {"method": "r²SCAN+rVV10", "program": "dft", "energy_above_hull_meV_per_atom": 18, "magnetic_order": "none"}, "notes_on_the_results": {"notes": ["Every transition is moved up by 0.41 eV, which makes the least direct gap 4.13 eV, as in HSE06. The band gap in HSE06 is 3.77 eV, and without phonons nothing is absorbed between the two.", "The transition across r²SCAN+rVV10's least direct gap, at the zone-boundary point k = (0.5, 0, −0.5), is allowed: its Kane energy 2|p|²/m is 1.55 eV, as a mean over polarisations.", "Up to 11 eV, the mean ε₂, smoothed by 0.1 eV, has peaks of 5.6 at 5.6 eV and 2.3 at 9.4 eV.", "Spin–orbit coupling, which is left out, narrows the least direct gap by 0.26 eV, and may move the onsets by as much."]}, "run_times": {"this_property": ["HSE06 single point with band energies (12 atoms, 3×3×3 k-mesh, bands at 8 k-points): 23 s on 16 vCPUs (Intel Xeon).", "r²SCAN+rVV10 single point with independent-particle optics (12 atoms, 60 k-points, 30-point k-mesh for the optics, 114 bands, k·p interpolation between the k-points): 82 s on 4 vCPUs (Intel Xeon).", "r²SCAN+rVV10 single point with independent-particle optics (12 atoms, 60 k-points, 1 k-point for the optics, 29 empty bands): 48 s on 4 vCPUs (Intel Xeon).", "Together these used 15 vCPU-minutes."]}}